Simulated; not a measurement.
{"formula": "(VO)2(SeO3)3", "space_group": "P2_1/c", "property": "vacancy", "of": {"defect": "V vacancy", "site": ["V", "4e", 0.3406, 0.5516, 0.6494], "charge": 0}, "method": {"name": "r²SCAN supercell, relaxed in a fixed cell", "program": "dft", "known_error": "In 25 pure metals the vacancy's energy was 0.3 eV from the measured one on average and up to 1.1 eV off, and five vacancies other than O's in compounds with a gap were 0.2 to 1.1 eV too low; no alloy or metallic compound was checked, and of magnetic compounds only two oxides, whose O vacancies were 0.3 and 0.9 eV too high."}, "notes": ["It is in a supercell of 128 atoms that repeats every 11.2 Å.", "In the compound the chemical potential of V is at most its element's, and wherever it is lower, the vacancy costs less by as much.", "Only the neutral defect was calculated, though in a crystal with a gap a charged one may cost less.", "An element's sites are numbered in the order in which the structure lists them.", "The remaining notes are on the crystal's structure and ground state.", "In our tests on thirteen oxides of pentavalent V, the gap in r²SCAN was from 13% narrower than the measured one to 30% wider, and more often wider."], "structure": {"cell": {"a": 15.101, "b": 6.348, "c": 9.246, "beta": 93.2}, "sites": [["V", "4e", 0.0867, 0.0176, 0.3583], ["V", "4e", 0.3406, 0.5516, 0.6494], ["Se", "4e", 0.1167, 0.5093, 0.2857], ["Se", "4e", 0.2995, 0.1356, 0.4634], ["Se", "4e", 0.447, 0.645, 0.3646], ["O", "4e", 0.0394, 0.5103, 0.1387], ["O", "4e", 0.0755, 0.1841, 0.8905], ["O", "4e", 0.0847, 0.7173, 0.3859], ["O", "4e", 0.109, 0.0274, 0.1962], ["O", "4e", 0.1955, 0.0256, 0.4661], ["O", "4e", 0.2742, 0.1078, 0.0057], ["O", "4e", 0.2739, 0.7224, 0.7031], ["O", "4e", 0.3113, 0.1767, 0.283], ["O", "4e", 0.385, 0.727, 0.5065], ["O", "4e", 0.4387, 0.6121, 0.7766], ["O", "4e", 0.449, 0.1678, 0.0663]], "relaxed_in": "r²SCAN", "starting_structure": "a calculated one from the Materials Project"}, "values": {"formation_energy_with_its_atom_put_in_its_element_eV": 11.42, "the_same_with_no_atom_moved_eV": 16.34, "element_as": "bcc V (space group Im-3m)", "change_of_net_moment_muB": 1.0}, "ground_state": {"method": "r²SCAN", "program": "dft", "energy_above_hull_meV_per_atom": 0, "magnetic_order": "none"}, "notes_on_the_results": {"notes": ["Of the sites that DFT relaxed, the cheapest is V2.", "Relaxing moves the nearest atoms: 3 O by between 1.33 Å inwards and 0.31 Å outwards. That counts only the distance from the site, and the whole move is up to 1.80 Å. The distances that shorten by 0.4 Å or more, to under 3.6 Å, are 1 O–O from 2.64 to 1.18 Å, 1 O–Se from 2.72 to 1.89 Å, 1 O–Se from 3.13 to 2.62 Å, 1 O–O from 2.68 to 1.91 Å, 1 O–Se from 3.82 to 3.01 Å, 1 O–Se from 4.61 to 3.51 Å and 7 more, which may include new bonds.", "Some of its spins oppose each other, with up to 0.4 μB on one atom. The crystal's gap in r²SCAN is 2.20 eV, and the vacancy leaves 1.0 empty states in it, about 1.4 eV above the valence band. Further empty levels lie down to about 0.2 eV under the conduction band, and its filled levels lie up to about 0.1 eV above the valence band.", "A learned potential (PET-OMat) gave DFT its first guesses. It also pushed the atoms around this vacancy to look for other minima, and the lowest that it reached in that way led DFT to the form that counts. Such a search can miss a still lower one. 20 further starting structures for DFT had a new bond or two between the vacancy's anions, or one anion moved into the empty site. Those gave no clearly lower form. Also relaxed: V2 from its first guess, 0.31 eV higher (its largest move is O's 1.55 Å and its shortest new contact is O–O at 1.22 Å); V1 from a pushed guess, 0.31 eV higher (its largest move is O's 1.45 Å and its shortest new contact is O–O at 1.19 Å); V2 from a starting structure with bonded anions, 0.38 eV higher (its largest move is O's 1.54 Å, its shortest new contact is O–O at 1.28 Å and its highest filled level lies about 0.7 eV above the valence band); V2 from a starting structure with an anion in the empty site, 0.38 eV higher; V1 from a starting structure with an anion in the empty site, 0.43 eV higher; V2 from the undistorted crystal, 0.45 eV higher; V1 from a starting structure with bonded anions, 0.47 eV higher; V1 from a starting structure with bonded anions, 0.50 eV higher; V2 from a starting structure with an anion in the empty site, 0.56 eV higher; V1 from its first guess, 0.57 eV higher; V1 from a starting structure with an anion in the empty site, 0.68 eV higher; V2 from a starting structure with an anion in the empty site, 1.02 eV higher; and 4 more."]}, "run_times": {"this_property": ["The learned potential PET-OMat, relaxations of a supercell with a vacancy (127 atoms, 2 defect positions): 8.4 min on 16 vCPUs (AMD EPYC).", "r²SCAN relaxation in a fixed cell, 53 runs (4 k-points): from 75 s (128 atoms, 8 steps) to 5.5 min (127 atoms, spin-polarised, 18 steps) on 16 vCPUs (AMD EPYC), summing to 2.5 h.", "r²SCAN single point, 57 runs: from 10 s (64 atoms, 8 k-points) to 3.9 min (127 atoms, 16 k-points, spin-polarised) on 16 vCPUs (AMD EPYC), summing to 62 min.", "Together these used 58 vCPU-hours.", "Its runs, timed or not, include those on the perfect crystal, but not any shared ones behind its element's energy."]}}